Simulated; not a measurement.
{"property": "core-level binding energies and their shifts (XPS)", "surface": "β-Si₃N₄(0001) with 6.0 NH₂ and 6.0 NH per nm²", "species": "AlHMe2 (hydridodimethylaluminium), adsorbed whole. Its Al is bonded to 1 N of the surface.", "structure_from": "r²SCAN+rVV10 in our DFT code relaxed it, after a search with a learned potential. It's the lowest structure found in which the adsorbate stays whole, and its reactions, which may lead lower, weren't searched for. In that functional it lies at -1.64 eV from the clean slab and the free adsorbate.", "series": ["Core levels after adsorption of compounds of Al on β-Si₃N₄(0001) with 6.0 NH₂ and 6.0 NH per nm², changing the ligands", "Core levels after adsorption of AlHMe2 on the metals, nitrides and oxides that meet in selective deposition, changing the surface"], "slab": "The slab was cut from the bulk crystal, with five atomic planes. Its lowest layers are held at the bulk's places, and their cut bonds are capped with H. Its top was annealed with the learned potential PET-MAD-S 1.6, and r²SCAN+rVV10 then chose among several forms. Here its cell has 45 Si, 69 N, 52 H, Al and 2 C in all, on 1.50 nm², which makes 0.67 of the added species per nm². The crystal's own narrow channels run straight through the slab, to its held back.", "definition": "A binding energy is the energy that takes one electron out of that atom's core shell, with the other electrons relaxed and the nuclei held, as in the main line of an X-ray photoelectron spectrum (XPS). It counts from the clean face's vacuum level, with the substrate's own lines held where they are on the clean face, as spectra are aligned in practice. A measured spectrum counts from the sample's Fermi level, and so lies several eV lower, so it's the distances between the lines here, the substrate's included, that compare with one. A shift is this line less the other, so that a positive one is a higher binding energy. Its initial-state part is the change in the depth of the shell's Kohn–Sham level without a hole, and its final-state part is the rest, which is negative where the hole is better screened. Satellites, multiplets and vibrations are left out.", "method": "Plane-wave PAW DFT in VASP 6.6.1, in r²SCAN, HSE06 and PBEsol, all on that one structure, with a cutoff of 450 eV, real-space projectors, Gaussian smearing of 0.05 eV, the Γ point, and the Coulomb kernel cut off across the vacuum. The PAW files are Si_GW, N_GW, H, Al_GW and C. Each energy is the difference of two self-consistent total energies, with and without the hole (ΔSCF). The hole is spherical and has no spin, and the rest of the core is frozen. The runs have no spin. The electron leaves the slab. Our own classical correction turns the thin slab, with a hole in every cell, into a thick solid with one hole. It treats the hole as a charge in a layered dielectric (after Komsa and Pasquarello, Phys. Rev. Lett. 110, 095505, 2013), whose permittivity is the slab's own answer to a field in r²SCAN. With a hole the bands' fillings are held, with few or no empty bands, so VASP's warnings of too few bands and of their order are expected. The energy is minimised until a step gains under 3 meV, or for at most 16 steps (twice, if those still gain over 30), in PBEsol from the ground state's orbitals, and then in each other functional from the last one's. That aims at the state which grows out of the ground state, though where the hole pulls an empty level down, electrons can drift into it. Charges are Bader's, from critic2, and count the hole's own. They're only a rough guide to a shift, since a hole makes its atom's basin swell, and the border between two atoms of one element moves easily. So a species' gain of Bader electrons overstates what the hole draws from the slab, most of all where its atom is bonded to the surface. A bond here is a distance within about 0.4 Å of the sum of two covalent radii.", "scale": "The calculation gives only differences, so each functional is made to match one measured line of each element, which no shift depends on: Al 2p3/2 at 72.7 eV from the Fermi level in aluminium (as given by Preobrajenski et al., 2021), with HSE06 made to match r²SCAN on AlCl3 gas instead; C 1s at 290.84 eV in CH4 gas (as given by Wang and Chong, 2025); N 1s at 405.52 eV in NH3 gas (as given by Jana and Herbert, 2023); Si 2p3/2 at 107.1 eV in SiH4 gas (our estimate from the 107.3 eV that Ozaki et al., 2016 give for Si 2p, which we take for the doublet's centre). ", "known_errors": "Our lab check was on OH, water and small molecules on oxides, half of them on TiO₂. r²SCAN missed 14 measured shifts between two lines of one element in one sample by 0.30 eV on average, or 11% of their mean size (HSE06 by 0.31 eV and PBEsol by 0.29 eV), and by 1.1 at most, and had the right sign in 14 of the 14 of 0.2 eV or more. It missed 4 distances between lines of unlike elements by 0.34 eV on average, or 0.16% (HSE06 by 0.26 eV and PBEsol by 0.53 eV), and by 0.5 at most. That met our own marks. It had no case like this one, with such a species on this sort of substrate, so these values' errors may be larger. The scale of Al is set in a metallic crystal, and carries over to other materials less well. On such scales r²SCAN's binding energies of gases were off from measurements by -0.1 to +0.1 eV for Sn, -1.2 to -0.3 eV for Ti, -1.1 to -0.3 eV for Cr, +0.3 to +0.4 eV for Fe and +0.2 to +0.9 eV for Co (at most 0.3%), and no other element was tested. A distance between such a line and another element's has that error too, and shifts between like compounds should be surer. On the molecules by which we chose the PAW files, r²SCAN's shifts differed on average from those of all-electron PySCF, whose whole core relaxes, by 0.15 eV for Al (6%; 6 molecules; 0.09 eV in the final-state part alone), 0.05 eV for C (1%; 10 molecules; 0.03 eV in the final-state part alone), 0.04 eV for N (1%; 8 molecules; 0.02 eV in the final-state part alone) and 0.18 eV for Si (7%; 6 molecules; 0.11 eV in the final-state part alone). In tests on a few insulators and semiconductors, a line moved by 0.03 eV on average and 0.16 at most with the holes twice as far apart, at the same coverage (21 holes, in PBEsol); by 0.03 eV on average and 0.10 at most with a thicker slab (9 holes, in PBEsol); by 0.01 eV on average and 0.08 at most with a finer k-mesh (15 holes, in PBEsol); by 0.03 eV on average and 0.13 at most with a cutoff of 600 eV and exact projectors (9 holes, in r²SCAN). Between our thin slabs of one compound, the distance of the substrate's own lines from each other varies by up to about 0.4 eV (0.7 in SrTiO₃). No shift of a surface species from a free molecule was checked against measurements, and such a one also has the error of the face's vacuum level. The lines are for this coverage, and include the field of the species in the other cells. In three PBEsol tests outside metals, a quarter of the coverage moved a line by 0.14 to 0.37 eV, or 14 to 27% of the species' change to the vacuum level. A line also depends on its structure: bonds 0.02 Å shorter moved one molecule's Hf 4f by 0.22 eV.", "substrate": {"about": "Its own lines are of a hole on one atom near the clean slab's middle, which is only 4 Å under its outermost atoms, moved by their initial-state shifts to the mean of that element's atoms there.", "binding_energy_eV": {"Si 2p3/2": {"r²SCAN": 104.67, "HSE06": 104.68, "PBEsol": 104.55}, "N 1s": {"r²SCAN": 400.42, "HSE06": 400.44, "PBEsol": 400.55}}, "standard_deviation_of_those_atoms'_levels_in_r²SCAN_eV": {"Si": 0.05, "N": 0.1}, "electronic_permittivity_in_the_slab's_middle_in_r²SCAN": 4.0, "change_of_the_vacuum_level_from_the_clean_face's_in_r²SCAN_eV": 0.92}, "lines": [{"line": "Al 2p3/2", "atom": "Al1", "which_is": "Al in AlHMe2, bonded to H and 2 C, and to N of the surface", "atoms_like_it_with_itself": 1, "bond_lengths_ang": {"H": [1.63], "C": [1.98, 1.98], "surface N": [2.01]}, "height_over_the_clean_face's_outermost_heavy_atom_ang": 1.8, "binding_energy_eV": {"r²SCAN": 76.31, "HSE06": 76.23, "PBEsol": 76.24}, "shifts": [{"from": "free AlHMe2's Al bonded to H and 2 C", "eV": {"r²SCAN": -3.49, "HSE06": -3.52, "PBEsol": -3.54}, "initial-state_part_in_r²SCAN_eV": -2.09, "final-state_part_in_r²SCAN_eV": -1.4}], "in_r²SCAN": {"bader_charge_without_and_with_the_hole_e": [2.29, 2.34], "species'_gain_of_bader_electrons_with_the_hole": 0.2, "correction_for_the_hole's_images_already_included_eV": 2.39}}, {"line": "C 1s", "atom": "C2", "which_is": "C in AlHMe2, bonded to 3 H and Al", "atoms_like_it_with_itself": 2, "bond_lengths_ang": {"H": [1.09, 1.1, 1.1], "Al": [1.98]}, "height_over_the_clean_face's_outermost_heavy_atom_ang": 2.7, "binding_energy_eV": {"r²SCAN": 287.14, "HSE06": 287.16, "PBEsol": 287.22}, "shifts": [{"from": "free AlHMe2's C bonded to 3 H and Al", "eV": {"r²SCAN": -2.52, "HSE06": -2.52, "PBEsol": -2.53}, "initial-state_part_in_r²SCAN_eV": -1.55, "final-state_part_in_r²SCAN_eV": -0.97}], "in_r²SCAN": {"bader_charge_without_and_with_the_hole_e": [-0.68, -1.34], "species'_gain_of_bader_electrons_with_the_hole": 0.08, "range_of_the_like_atoms'_initial-state_shifts_from_this_one_eV": [0.0, 0.08], "correction_for_the_hole's_images_already_included_eV": 2.5}}, {"line": "N 1s", "atom": "N3", "which_is": "surface N bonded to 2 H and Si, and to Al of the species", "atoms_like_it_with_itself": 1, "bond_lengths_ang": {"H": [1.02, 1.03], "Si": [1.79], "species Al": [2.01]}, "hydrogen_bonds": ["donated to N, 1.98 Å from the H"], "height_over_the_clean_face's_outermost_heavy_atom_ang": 0.0, "binding_energy_eV": {"r²SCAN": 402.85, "HSE06": 402.88, "PBEsol": 402.8}, "shifts": [{"from": "the substrate's own line", "eV": {"r²SCAN": 2.43, "HSE06": 2.44, "PBEsol": 2.25}, "initial-state_part_in_r²SCAN_eV": 1.65, "final-state_part_in_r²SCAN_eV": 0.78}], "in_r²SCAN": {"bader_charge_without_and_with_the_hole_e": [-1.73, -1.52], "correction_for_the_hole's_images_already_included_eV": 2.13}}], "agreement_of_the_functionals": {"shifts_whose_sign_they_agree_on": 3, "shifts_whose_sign_they_disagree_on": 0, "their_mean_span": "0.08 eV, or 3% of the shifts' mean size"}, "clean_face's_top_atoms'_binding_energies_in_r²SCAN_eV": ["N bonded to 2 H and Si, 0.0 Å deep: 402.16", "N bonded to H and 2 Si, 1.5 Å deep: 400.95", "N bonded to 3 Si, 1.2 Å deep: 400.59", "N bonded to 3 Si, 2.9 Å deep: 400.64"], "structure": {"about": "In Å, with z along the outward normal. The atoms with lines are numbered, and the rest of the species and the slab's nearest atoms follow.", "cell_ang": [[13.158, 0.0, 0.0], [-6.579, 11.395, 0.0], [0.0, 0.0, 23.0]], "atoms": ["Al1 0.00 0.00 0.00", "C2 -1.40 1.10 0.85", "N3 -0.77 -0.34 -1.82", "H 1.37 0.82 -0.33", "H -1.23 1.25 1.92", "H -2.40 0.65 0.76", "H -1.47 2.10 0.41", "C 0.34 -1.80 0.75", "H 0.34 -1.79 1.85", "H -0.41 -2.55 0.45", "H 1.33 -2.18 0.46", "H -1.30 -1.21 -1.74", "H -1.49 0.37 -2.02", "Si 0.24 -0.44 -3.29", "H 2.77 -0.46 -1.09", "H 1.14 -3.66 -0.97", "H 0.94 2.50 -1.55", "H 1.90 1.00 -2.58", "H -2.18 3.34 -1.71", "H -3.57 2.80 -0.98", "N 1.26 -1.79 -3.09", "N 1.21 0.96 -3.33", "N -2.95 0.66 -3.32", "H -3.45 0.04 -2.68", "N -0.72 -0.37 -4.72", "N 3.44 -0.77 -1.78", "N -3.16 3.14 -1.84", "N 1.20 3.44 -1.82", "H -1.63 -3.19 -2.49", "N 1.13 -4.20 -1.82", "N -1.08 -3.17 -3.34", "H 1.28 4.02 -1.01", "Si -2.44 -0.20 -4.72", "H -2.20 -4.75 -1.45", "H 4.36 -0.40 -1.65"]}, "run_times": ["the ground state of a slab in VASP, in PBEsol and then r²SCAN and then HSE06, with its answer to a field (169 atoms): 978 s on 16 vCPUs (Intel Xeon).", "a core hole of a slab in VASP, in PBEsol and then r²SCAN and then HSE06, 3 runs (169 atoms): 721 to 857 s each on 16 vCPUs (AMD EPYC)."]}